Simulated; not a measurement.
{"formula": "Ba7Fe5Ge2O20", "space_group": "R-3m", "property": "magnetic moments under pressure", "method": {"name": "r²SCAN+U (U = 2.5 eV on Fe), from cells of slightly less and more volume with the shape and atoms relaxed, at 0 K", "program": "dft", "known_error": "In our tests of r²SCAN on three strongly magnetic metals, the net moment's fall with pressure was within 12% of the measured one in two of them, but three times too small in YFe₂, and in 29 crystals whose d ln m/d ln V was 1 or more, another meta-GGA found no magnetic order in half, and typically differed by a factor of two in the rest."}, "notes": ["The remaining notes are on the crystal's structure and ground state.", "r²SCAN+U can choose the wrong magnetic order, or give one to a crystal that really has none."], "caution": "Some of these results are doubtful; see the notes after them.", "values": {"log_moment_slope_with_log_volume": 0.16, "hydrostatic_bulk_modulus_GPa": 116}, "structure": {"cell": {"a": 5.711, "c": 50.343}, "sites": [["Ba", "3a", 0, 0, 0], ["Ba", "6c", 0, 0, 0.1448], ["Ba", "6c", 0, 0, 0.2318], ["Ba", "6c", 0, 0, 0.3837], ["Fe", "3b", 0, 0, 0.5], ["Fe", "6c", 0, 0, 0.0742], ["Fe", "6c", 0, 0, 0.4481], ["Ge", "6c", 0, 0, 0.2994], ["O", "6c", 0, 0, 0.3334], ["O", "18h", 0.1485, 0.8515, 0.4773], ["O", "18h", 0.1651, 0.8349, 0.0955], ["O", "18h", 0.1668, 0.8332, 0.9528]], "relaxed_in": "r²SCAN+U (U = 2.5 eV on Fe)", "starting_structure": "a calculated one from the Open Quantum Materials Database"}, "ground_state": {"method": "r²SCAN+U", "program": "dft", "energy_above_hull_meV_per_atom": 12, "magnetic_order": "ferrimagnetic", "kind_of_order_is_decided_in_this_method": false}, "notes_on_the_results": {"notes": ["With 2% less and more volume (steps of 0.02 in ln V), and the shape and atoms relaxed, in the same magnetic order, the pressure changes by +2.43 and −2.21 GPa, which is a bulk modulus of 116 GPa. Each 1% of volume changes a by 0.35% and c by 0.30%.", "The integral of the spin density's size, which is 0.63 μB per atom, changes by −0.33% when squeezed and by +0.31% when stretched, so d ln m/d ln V is 0.16. The net moment doesn't change.", "Its elastic constants didn't settle whether the structure is mechanically stable, and these results are for it with its symmetry kept.", "The remaining notes are on the crystal's structure and ground state.", "The magnetic order is undecided, since the runs disagree on how the lowest states rank.", "In its magnetic order, a distortion shifts atoms by up to 0.06 Å, which is averaged out in the structure that is given.", "The ground state's Fermi level lies about 0.2 eV below a gap of about 0.8 eV, with 1 hole between them for every 34 atoms.", "The crystal comes out as a metal with its U, which suits insulators: a U favours moments, and an order of charges or orbitals that would open a gap can be missed."]}, "run_times": {"this_property": ["r²SCAN+U relaxation in a fixed cell, 5 runs (34 atoms, 196 k-points, spin-polarised): from 2.4 min (5 steps) to 7.0 min (7 steps) on 16 vCPUs, summing to 22 min."]}}